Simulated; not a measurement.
{"formula": "Rb4FeTeCl12", "space_group": "P4/mmm", "property": "orbital make-up of the electronic states", "method": {"name": "r²SCAN+U+rVV10 (U = 2.5 eV on Fe), with Löwdin's projections of the states", "program": "our DFT code", "known_error": "In our tests on eleven compounds of Cr to Ni, VASP's U, which acts on other orbitals than our DFT code's, gave the d states 1 to 9 points more of the valence edge, in one made the lowest empty state another band's, and moved the d states' centre up by up to 0.4 eV and the anion's p down by up to 0.6 in the five where those were compared, while another choice of orbitals often changes a share by 10 to 60% of itself."}, "notes": ["Our DFT code projects the states on free atoms' orbitals, made orthogonal by Löwdin's method, and our own script averages over energy, so counts and shares are approximate.", "A shell's centre is the mean energy of the middle 80% of its filled states, over all its element's atoms, and its marks are the means around their 10% and 90% points. Its count includes its share of the bonds, so a formally empty shell has one too.", "Energies are from the Fermi level, and states are counted down to −12 eV, or −17 for Rb 4p, Te 5s, Te 5p and Cl 3p. A shell may have gaps between its marks, so its centre is a mean and needn't be a level. Weight in a distant band can pull a mark far out, and the centre too.", "The U lowers the filled states of the shell that it acts on and raises the empty ones, so these figures depend on its size.", "Densities of states are of both spins, and are converged to about 5%, except beside narrow peaks and in dips. Those at the Fermi level are averaged over about 0.1 eV, so beside a steep edge they take in its tail.", "The empty d shell of Rb isn't projected on, though those of Ca, Sr and Ba are. So the other atoms' figures take in part of that weight, and can read up to about a fifth higher than they would beside one of those three.", "The rest of the states lies in shells that aren't named, such as most elements' outer s, or in no orbital, as between the atoms. Most metals' empty p shells aren't projected on, so their neighbours' counts and shares take in part of that weight.", "These states are calculated without spin–orbit coupling, which would split Rb 4p and Te 5p.", "The remaining notes are on the crystal's structure and ground state.", "r²SCAN+U+rVV10 can choose the wrong magnetic order, or give one to a crystal that really has none."], "caution": "The crystal's structure or ground state is in some doubt; see the notes after the results.", "values": {"filled_shells": {"Rb 4p": {"electrons_per_atom": 6.0, "centre_eV": -9.02, "lower_mark_eV": -9.1, "upper_mark_eV": -9.0}, "Fe 3d": {"electrons_per_atom": 5.8, "centre_eV": -5.75, "lower_mark_eV": -6.3, "upper_mark_eV": -2.0}, "Te 5s": {"electrons_per_atom": 1.8, "centre_eV": -11.66, "lower_mark_eV": -16.6, "upper_mark_eV": -2.1}, "Te 5p": {"electrons_per_atom": 2.6, "centre_eV": null, "lower_mark_eV": null, "upper_mark_eV": -5.2}, "Cl 3p": {"electrons_per_atom": 5.5, "centre_eV": -1.95, "lower_mark_eV": -3.9, "upper_mark_eV": -0.5}}, "states_at_the_fermi_level_per_eV_per_atom": 0.32, "mean_states_per_eV_per_atom_in_ranges_from_the_fermi_level": {"−1.5 to 0 eV": 0.82, "−0.3 to 0 eV": 0.48, "0 to 0.3 eV": 0.17, "0 to 1.5 eV": 0.037}, "shares_at_the_fermi_level_percent": {"Cl 3p": 85, "Te 5s": 9, "Fe 3d": 5, "the rest": 1}, "states_at_the_fermi_level_per_eV_per_atom_of_its_element": {"Fe 3d": 0.28, "Te 5s": 0.52, "Te 5p": 0.003, "Cl 3p": 0.4}}, "structure": {"cell": {"a": 6.992, "c": 10.069}, "sites": [["Rb", "4i", 0, 0.5, 0.2288], ["Fe", "1a", 0, 0, 0], ["Te", "1d", 0.5, 0.5, 0.5], ["Cl", "2g", 0, 0, 0.2382], ["Cl", "2h", 0.5, 0.5, 0.253], ["Cl", "4j", 0.2403, 0.2403, 0], ["Cl", "4k", 0.2497, 0.2497, 0.5]], "relaxed_in": "r²SCAN+U+rVV10 (U = 2.5 eV on Fe)", "starting_structure": "a guess, made by putting other elements into another crystal's structure, and relaxing or resizing it with learned potentials"}, "ground_state": {"method": "r²SCAN+U+rVV10", "program": "our DFT code", "energy_above_hull_meV_per_atom": 11, "magnetic_order": "ferromagnetic"}, "notes_on_the_results": {"notes": ["Part of Te 5p lies far down, among the s bands, which pull its lower mark down to −15.2 eV, and can pull its centre too, which comes out at −6.94 eV, so neither is given as a value.", "Within 1.5 eV of the Fermi level the density of states, per eV and atom and averaged over about 0.1 eV, is highest (1.26) at −0.50 eV. It stays above half of that from −1.28 to −0.28 eV. Within 1.5 eV of the Fermi level it is lowest (0.000) at +1.30 eV.", "The remaining notes are on the crystal's structure and ground state.", "The electrons with a U may settle in several states, and this is the lowest that a search found in this cell.", "The crystal comes out as a metal with its U, which suits insulators: a U favours moments, and an order of charges or orbitals that would open a gap can be missed."]}, "run_times": {"this_property": ["Our DFT code, r²SCAN+U+rVV10 single point with density of states (18 atoms, 100 k-points, 700-point k-mesh for the density of states, spin-polarised): 2.8 min on 16 vCPUs (Intel Xeon)."]}}